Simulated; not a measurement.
{"formula": "EuHCl", "space_group": "P4/nmm", "property": "band gap", "method": {"name": "HSE06, without phonons or spin–orbit coupling", "program": "our DFT code", "known_error": "In our tests on three rock-salt chalcogenides of divalent europium, HSE06's gap was 1 to 1.5 eV narrower than the measured one, and we have no test on its other compounds."}, "notes": ["The least direct gap is taken within one spin.", "With divalent europium this gap depends on the code: VASP's is usually about 0.3 eV narrower than our DFT code's.", "HSE06's band edges were sought on its k-mesh, at points where the ground state's bands lie at or near their edges, and where its own levels pointed to a narrower gap. So a place that symmetry doesn't fix is usually taken from those bands, and is only rough.", "HSE06 with spin–orbit coupling isn't set up here for magnets.", "Coordinates of k are in the reciprocal axes of the conventional cell.", "The remaining notes are on the crystal's structure and ground state.", "r²SCAN can make the volume of a compound of divalent Eu 5% too small.", "r²SCAN puts europium's filled 4f states too high, so the real gap may be much wider than r²SCAN's.", "r²SCAN can choose the wrong magnetic order, or give one to a crystal that really has none."], "values": {"band_gap_eV": 2.27, "gap_type": "indirect", "valence_top_at": "near k = (0.2, 0.2, 0.33)", "conduction_bottom_at": "Z", "least_direct_gap_eV": 2.34, "least_direct_gap_at": "Z", "band_gap_with_spin_orbit_eV": null}, "structure": {"origin_choice": 2, "cell": {"a": 4.013, "c": 6.926}, "sites": [["Eu", "2c", 0.25, 0.25, 0.201], ["H", "2a", 0.75, 0.25, 0], ["Cl", "2c", 0.25, 0.25, 0.6491]], "relaxed_in": "r²SCAN", "starting_structure": "a calculated one from the Materials Project"}, "ground_state": {"method": "r²SCAN", "program": "our DFT code", "energy_above_hull_meV_per_atom": 0, "band_gap_eV": 0.49, "magnetic_order": "ferromagnetic"}, "notes_on_the_results": {"notes": ["Both edges belong to the majority spin."]}, "run_times": {"this_property": ["Our DFT code, HSE06 single point with band energies (6 atoms, 75 k-points, bands at 7 k-points, spin-polarised): 18 s on 16 vCPUs (AMD EPYC)."]}}